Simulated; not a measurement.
{"formula": "SnVO(PO4)", "space_group": "P-1", "property": "relaxed structure and formation energy", "method": {"name": "r²SCAN+U (U = 1 eV on V)", "program": "dft", "known_error": "On oxides and halides with a U in our tests, it missed measured formation enthalpies by 0.03 eV per atom and volumes by 1% on average."}, "notes": ["A learned potential took the relaxation's first steps, and DFT finished it. No distortion of lower symmetry was looked for, except any that an order of spins or orbitals brings, so the crystal may be unstable against one.", "The values with spin–orbit coupling rest on a further run, with no atom moved and the spins started along c. All the others leave it out.", "The hull is built from a list of measured and predicted phases of these elements, in the same method. Most of those were relaxed by a learned potential and then loosely by DFT, which in a few left the potential's cell as it was.", "The energies of the metals with a U, and of O₂, F₂ and Cl₂, each have a shift that is fitted to measured formation enthalpies.", "A label such as O1 counts that element's sites, in the structure's order.", "Our list of phases has no other structure of this formula, so none was compared.", "In our tests on oxides, the gap in r²SCAN with a U missed measured ones by 0.5 eV on average, and was about as often too wide as too narrow.", "r²SCAN+U can choose the wrong magnetic order, or give one to a crystal that really has none."], "caution": "Some of these results are doubtful; see the notes after them.", "structure": {"cell": {"a": 5.269, "b": 6.575, "c": 6.868, "alpha": 112.88, "beta": 107.64, "gamma": 95.55}, "sites": [["Sn", "2i", 0.099, 0.2779, 0.0305], ["V", "2i", 0.3414, 0.8649, 0.741], ["P", "2i", 0.3249, 0.3074, 0.6037], ["O", "2i", 0.0695, 0.2632, 0.3957], ["O", "2i", 0.2635, 0.1661, 0.7259], ["O", "2i", 0.2774, 1.0031, 0.0377], ["O", "2i", 0.4079, 0.5639, 0.771], ["O", "2i", 0.4353, 0.7575, 0.4695]], "relaxed_in": "r²SCAN+U (U = 1 eV on V)", "before_relaxation": {"source": "a calculated one from the Materials Project", "space_group": "P-1", "cell": {"a": 5.358, "b": 6.628, "c": 6.983, "alpha": 113.06, "beta": 107.2, "gamma": 95.39}, "sites": [["Sn", "2i", 0.1003, 0.2807, 0.0397], ["V", "2i", 0.3406, 0.866, 0.7396], ["P", "2i", 0.3233, 0.3075, 0.6032], ["O", "2i", 0.0719, 0.2619, 0.3967], ["O", "2i", 0.2625, 0.168, 0.7256], ["O", "2i", 0.2764, 0.9999, 0.0355], ["O", "2i", 0.4029, 0.5645, 0.7683], ["O", "2i", 0.4358, 0.7563, 0.4672]]}}, "values": {"formation_energy_eV_per_atom": -2.302, "energy_above_hull_meV_per_atom": 0, "band_gap_eV": 1.12, "gap_is_direct": false, "least_direct_gap_eV": 1.17, "density_g_per_cm3": 4.6, "volume_Å3_per_atom": 12.66, "magnetic_order": "antiferromagnetic", "kind_of_order_is_decided_in_this_method": false, "net_moment_μB_per_formula_unit": 0.0, "formation_energy_with_spin_orbit_eV_per_atom": -2.299, "band_gap_with_spin_orbit_eV": 1.11, "dimensions_of_bonding": 3, "is_polar": false, "nearest_neighbours_Å": {"P–O": 1.53, "V–O": 1.96, "Sn–O": 2.13}, "neighbours": {"Sn": "5 O at 2.13 to 2.60 Å", "V": "6 O at 1.96 to 2.12 Å [VO₆ octahedron, angles 79 to 101°]", "P": "4 O (1 at 1.53, 2 at 1.54 and 1 at 1.55 Å)", "O1, O2 and O4": "1 P at 1.54 to 1.55 Å, 1 V at 2.02 to 2.12 Å (P–O–V 135 to 142°) and 1 Sn at 2.39 to 2.60 Å", "O3": "2 V at 1.97 and 2.03 Å and 2 Sn at 2.13 and 2.37 Å", "O5": "1 P at 1.53 Å and 1 V at 1.96 Å (P–O–V 140°)"}, "shortest_distances_of_other_pairs_Å": {"V–V": 3.08, "Sn–V": 3.3, "Sn–Sn": 3.33}, "lowest_mixture_of_other_formulas": [{"formula": "VPO4", "space_group": "Cmcm", "share_of_atoms": 0.75, "formation_energy_eV_per_atom": -2.574, "structure_is_from": "the Materials Project"}, {"formula": "SnO2", "space_group": "P4_2/mnm", "share_of_atoms": 0.188, "formation_energy_eV_per_atom": -1.968, "structure_is_from": "the Materials Project"}, {"formula": "Sn", "share_of_atoms": 0.062}], "energy_above_that_mixture_meV_per_atom": -3}, "notes_on_the_results": {"notes": ["The lowest orders that were compared lie within 1 meV per magnetic atom of each other, so in this method the crystal would order only below about 10 K, if at all, unless other pairs of spins couple more strongly.", "The formation energy is relative to grey Sn, V's fitted energy, black P (measured enthalpies start from red P or else from white P, which lies higher) and O₂'s fitted energy.", "The relaxed crystal is itself among the listed phases, one from the Materials Project, and the Materials Project or the COD lists a sample in its space group.", "The magnetic order is undecided, since the lowest states are too close to rank with confidence.", "The gap depends on the order: in r²SCAN+U and on the same k-points, another state, with a net moment of 2.0 μB per formula unit, has a gap that is 0.32 eV narrower.", "Occupations of the d shells' natural orbitals, out of 1 for each spin, with U = 1 eV on V: V, majority 0.99 × 2, 0.27, 0.18, 0.13 and minority 0.22, 0.17, 0.09, 0.07 × 2.", "The electrons with a U may settle in several states, and this is the lowest that a search found in this cell.", "The band gap is indirect, from the zone-boundary point k = (0.5, 0, −0.5) to Γ. The least direct gap lies at Γ. Here k is in the reciprocal axes of the conventional cell."]}, "run_times": {"relaxation_and_ground_state": ["r²SCAN+U single point, 25 runs (spin-polarised): from 11 s (16 atoms, 96 k-points, light settings) to 68 s (16 atoms, 210 k-points) on 16 vCPUs, summing to 12 min.", "r²SCAN+U single point, 4 runs (16 atoms): from 18 s (96 k-points, light settings) to 37 s (36 k-points, spin-polarised) on 4 vCPUs (AMD EPYC), summing to 1.7 min.", "r²SCAN+U search for the lowest filling of the orbitals, 2 runs (16 atoms, 18 k-points, spin-polarised, light settings): 20 to 55 s each on 4 vCPUs (AMD EPYC).", "r²SCAN+U relaxation (16 atoms, 96 k-points, spin-polarised, 10 steps): 3.6 min on 16 vCPUs (AMD EPYC).", "r²SCAN+U single point with band energies, 2 runs (16 atoms, 210 k-points, spin-polarised): 60 s (bands at 24 k-points) and 74 s (bands at 149 k-points) on 16 vCPUs (AMD EPYC).", "r²SCAN+U+SOC single point with band energies (16 atoms, 36 k-points, bands at 13 k-points): 82 s on 16 vCPUs (AMD EPYC).", "Together these used 5.2 vCPU-hours."]}}